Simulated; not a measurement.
{"formula": "MgGa2TeS6", "space_group": "C2/c", "property": "spin–orbit splittings at the band edges", "method": {"name": "r²SCAN with spin–orbit coupling", "program": "dft", "known_error": "In our tests on 11 semiconductors with no atom heavier than tellurium, r²SCAN's split-off energies were typically 5% under the measured ones (in Carrier and Wei, arXiv:cond-mat/0403409), while its gaps are usually too narrow, and its spin splittings have had only one test against measurement (Sakano et al., arXiv:1205.3005)."}, "notes": ["The bands, and so the gap, were made self-consistent with spin–orbit coupling, with no atom moved.", "The crystal has an inversion, which with time reversal keeps every level twofold, so no band's spins are split.", "Coordinates of k are in the reciprocal axes of the conventional cell.", "The remaining notes are on the crystal's structure and ground state.", "The gap in r²SCAN is typically 20 to 30% too narrow, by our tests."], "values": {"r²SCAN_gap_without_the_coupling_eV": 1.73, "r²SCAN_gap_with_the_coupling_eV": 1.68, "valence_top_at": "near k = (1.02, 0, −0.35)", "conduction_bottom_at": "near k = (0.47, 0, −0.11)", "valence_spin_splitting_meV": 0, "valence_spin_splitting_coefficient_α_eV_Å": 0, "conduction_spin_splitting_meV": 0, "conduction_spin_splitting_coefficient_α_eV_Å": 0}, "structure": {"cell": {"a": 12.417, "b": 10.744, "c": 6.735, "beta": 104.37}, "sites": [["Mg", "4e", 0, 0.0982, 0.25], ["Ga", "8f", 0.196, 0.4077, 0.2444], ["Te", "4e", 0, 0.7362, 0.25], ["S", "8f", 0.1072, 0.0937, 0.6362], ["S", "8f", 0.1368, 0.2206, 0.1112], ["S", "8f", 0.1366, 0.4304, 0.534]], "relaxed_in": "r²SCAN", "starting_structure": "a calculated one from the Alexandria database"}, "ground_state": {"method": "r²SCAN", "program": "dft", "energy_above_hull_meV_per_atom": 72, "magnetic_order": "none"}, "notes_on_the_results": {"notes": ["Without the coupling, neither edge is a threefold level that lies clear of the other bands, so no split-off energy is given."]}, "run_times": {"this_property": ["r²SCAN+SOC single point with band energies (20 atoms, 30 k-points, with a search for the band edges over many further k-points): 31 s on 16 vCPUs (AMD EPYC)."]}}